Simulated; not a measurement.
{"formula": "K2HI2O6Cl", "space_group": "Pca2_1", "property": "band gap under pressure", "method": {"name": "r²SCAN, from cells of slightly less and more volume with the shape and atoms relaxed, at 0 K", "program": "dft", "known_error": "In our tests of r²SCAN on nine mostly stiff crystals without moments, the gap's dE/d ln V was on average 1.0 eV from the measured one and its dE/dP 7 meV per GPa, though a soft crystal's error per GPa can be many times that."}, "notes": ["The slopes leave out spin–orbit coupling, which can change them.", "The remaining notes are on the crystal's structure and ground state.", "The gap in r²SCAN is typically 20 to 30% too narrow, by our tests."], "values": {"gap_slope_with_pressure_meV_per_GPa": -52.2, "gap_slope_with_log_volume_eV": 1.3, "least_direct_gap_slope_with_log_volume_eV": 1.3, "hydrostatic_bulk_modulus_GPa": 24.9}, "structure": {"cell": {"a": 15.07, "b": 6.55, "c": 8.596}, "sites": [["K", "4a", 0.0169, 0.0226, 0], ["K", "4a", 0.2331, 0.5604, 0.0103], ["H", "4a", 0.1034, 0.2858, 0.7366], ["I", "4a", 0.0359, 0.4996, 0.2647], ["I", "4a", 0.2178, 0.0622, 0.2721], ["Cl", "4a", 0.1246, 0.7783, 0.7276], ["O", "4a", 0.038, 0.2623, 0.7255], ["O", "4a", 0.0559, 0.4438, 0.0632], ["O", "4a", 0.1137, 0.1876, 0.3321], ["O", "4a", 0.1299, 0.6595, 0.3057], ["O", "4a", 0.1939, 0.0139, 0.0702], ["O", "4a", 0.2135, 0.2882, 0.7545]], "relaxed_in": "r²SCAN", "starting_structure": "a calculated one from the Materials Project"}, "ground_state": {"method": "r²SCAN", "program": "dft", "energy_above_hull_meV_per_atom": 0, "band_gap_eV": 3.54, "band_gap_with_spin_orbit_eV": 3.47, "magnetic_order": "none"}, "notes_on_the_results": {"notes": ["With 2% less and more volume (steps of 0.02 in ln V), and the shape and atoms relaxed, the pressure changes by +0.53 and −0.47 GPa, which is a bulk modulus of 24.9 GPa. Each 1% of volume changes a by 0.17%, b by 0.40% and c by 0.43%.", "The r²SCAN gap changes by −27 meV when squeezed and by +25 meV when stretched, so dE/d ln V is 1.30 eV and dE/dP is −52.2 meV per GPa.", "The gap stays direct, so the least direct gap has nearly the same slope."]}, "run_times": {"this_property": ["r²SCAN relaxation in a fixed cell, 6 runs (48 atoms, 48 k-points): from 77 s (4 steps) to 2.8 min (8 steps) on 16 vCPUs (Intel Xeon), summing to 12 min.", "r²SCAN single point with band energies, 3 runs (48 atoms, 12 k-points, bands at 34 k-points): 31 to 45 s each on 16 vCPUs (Intel Xeon), summing to 1.8 min.", "Together these used 3.6 vCPU-hours."]}}